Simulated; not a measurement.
{"formula": "CrWO4", "space_group": "Cmmm", "property": "shifts of the vibrations at Γ with pressure", "method": {"name": "harmonic modes at Γ, from force constants by displacements in r²SCAN+U, in cells with 2% less and more volume, with the shape and atoms relaxed, in the same magnetic order", "program": "The DFT code, with our own scripts for the modes and their slopes", "known_error": "We haven't tested a magnet's slopes against measurement, but in 14 insulators without moments, half of 62 measured slopes, all under 10 cm⁻¹ per GPa, were met within 0.4."}, "notes": ["A Grüneisen parameter is −d ln ν/d ln V, and a slope is that times the frequency over the bulk modulus, both at zero pressure and 0 K.", "In our tests, two codes' Grüneisen parameters differed by up to 0.15 for lines above 170 cm⁻¹, and mostly by up to 0.4 for those from 90 to 150, and none under 90 was compared. For a line near 90 cm⁻¹ that pressure softens fast, they were −5.9 and −4.4.", "Polar modes are taken at their transverse frequencies.", "The values leave out spin–orbit coupling.", "The remaining notes are on the crystal's structure and ground state.", "The gap in r²SCAN+U may be too narrow, but a U on Mo or W can also open a gap in a crystal that is really a metal.", "The magnetic orders were compared without spin–orbit coupling, which is strong on W, and can change which is lowest.", "r²SCAN+U can choose the wrong magnetic order, or give one to a crystal that really has none."], "caution": "The crystal's structure or ground state is in some doubt; see the notes after the results.", "structure": {"cell": {"a": 6.367, "b": 6.48, "c": 3.109}, "sites": [["Cr", "2a", 0, 0, 0], ["W", "2c", 0.5, 0, 0.5], ["O", "4h", 0.1997, 0, 0.5], ["O", "4i", 0, 0.305, 0]], "relaxed_in": "r²SCAN+U (U = 1 eV on Cr and 3 eV on W)", "starting_structure": "a calculated one from the Materials Project"}, "values": {"highest_mode_slope_cm-1_per_GPa": 4.7, "highest_mode_gruneisen_parameter": 1.38, "least_gruneisen_parameter_of_modes_from_50_cm-1": -3.6, "modes": [{"frequency_cm-1": 124, "symmetry": "B1u", "allowed_in": "infrared", "gruneisen_parameter": 0.2, "slope_cm-1_per_GPa": 0.1, "kinetic_energy_and_motion": "Cr 36%, W 35%, O 30%"}, {"frequency_cm-1": 167, "symmetry": "B1g", "allowed_in": "Raman", "gruneisen_parameter": -3.6, "slope_cm-1_per_GPa": -2.5, "kinetic_energy_and_motion": "O 100%"}, {"frequency_cm-1": 272, "symmetry": "B3u", "allowed_in": "infrared", "gruneisen_parameter": 0.56, "slope_cm-1_per_GPa": 0.6, "kinetic_energy_and_motion": "O 79%, W 21%"}, {"frequency_cm-1": 288, "symmetry": "B2u", "allowed_in": "infrared", "gruneisen_parameter": 0.92, "slope_cm-1_per_GPa": 1.1, "kinetic_energy_and_motion": "O 41%, W 31%, Cr 28%"}, {"frequency_cm-1": 352, "symmetry": "B3u", "allowed_in": "infrared", "gruneisen_parameter": 0.98, "slope_cm-1_per_GPa": 1.4, "kinetic_energy_and_motion": "Cr 81%, W 16%"}, {"frequency_cm-1": 385, "symmetry": "B2u", "allowed_in": "infrared", "gruneisen_parameter": 1.18, "slope_cm-1_per_GPa": 1.9, "kinetic_energy_and_motion": "Cr 53%, O 47%"}, {"frequency_cm-1": 387, "symmetry": "B1u", "allowed_in": "infrared", "gruneisen_parameter": 2.37, "slope_cm-1_per_GPa": 3.8, "kinetic_energy_and_motion": "O 53%, Cr 47%; stretches Cr–O"}, {"frequency_cm-1": 417, "symmetry": "B1g", "allowed_in": "Raman", "gruneisen_parameter": 0.19, "slope_cm-1_per_GPa": 0.3, "kinetic_energy_and_motion": "O 100%"}, {"frequency_cm-1": 458, "symmetry": "B2g", "allowed_in": "Raman", "gruneisen_parameter": 1.56, "slope_cm-1_per_GPa": 2.9, "kinetic_energy_and_motion": "O 100%; stretches Cr–O"}, {"frequency_cm-1": 548, "symmetry": "B3u", "allowed_in": "infrared", "gruneisen_parameter": 2.06, "slope_cm-1_per_GPa": 4.7, "kinetic_energy_and_motion": "O 96%; stretches W–O and Cr–O"}, {"frequency_cm-1": 551, "symmetry": "B1u", "allowed_in": "infrared", "gruneisen_parameter": 1.5, "slope_cm-1_per_GPa": 3.4, "kinetic_energy_and_motion": "O 96%; stretches W–O"}, {"frequency_cm-1": 582, "symmetry": "B3g", "allowed_in": "Raman", "gruneisen_parameter": 1.38, "slope_cm-1_per_GPa": 3.3, "kinetic_energy_and_motion": "O 100%; stretches W–O"}, {"frequency_cm-1": 592, "symmetry": "B2u", "allowed_in": "infrared", "gruneisen_parameter": 2.17, "slope_cm-1_per_GPa": 5.3, "kinetic_energy_and_motion": "O 92%; stretches Cr–O and W–O"}, {"frequency_cm-1": 675, "symmetry": "Ag", "allowed_in": "Raman", "gruneisen_parameter": 1.91, "slope_cm-1_per_GPa": 5.3, "kinetic_energy_and_motion": "O 100%; stretches W–O and Cr–O"}, {"frequency_cm-1": 822, "symmetry": "Ag", "allowed_in": "Raman", "gruneisen_parameter": 1.38, "slope_cm-1_per_GPa": 4.7, "kinetic_energy_and_motion": "O 100%; stretches W–O and Cr–O"}], "bulk_modulus_GPa": 242, "percent_change_of_axes_for_1_percent_of_volume": {"a": 0.35, "b": 0.43, "c": 0.22}}, "ground_state": {"method": "r²SCAN+U", "program": "dft", "energy_above_hull_meV_per_atom": 0, "magnetic_order": "ferromagnetic"}, "notes_on_the_results": {"notes": ["A separate calculation of its harmonic spectrum, by frozen waves, found no imaginary mode at its own wavevectors.", "The remaining notes are on the crystal's structure and ground state.", "The gap depends on the magnetic order: on the k-points of the final runs in r²SCAN+U, an order with opposed spins at +12.1 meV per Cr or W atom has a gap about 0.5 eV wider than the given order's.", "A U works against bonds between atoms of Mo or W, and favours moments in their place. In this crystal, atoms of Mo or W have moments, and their polyhedra share edges or faces. Not all such neighbours really bond. But if these do, their moments, their couplings and the gap may be false, and a form with shorter bonds may be more stable. An oxide may also seem much more stable than it is: of 36 with such moments, the U lowered the energy above the hull in 28, and by over 100 meV per atom in 11."]}, "run_times": {"this_property": ["r²SCAN+U relaxation in a fixed cell, 6 runs (6 atoms, 576 k-points, spin-polarised): from 7 s (1 step) to 13 s (3 steps) on 16 vCPUs, summing to 61 s.", "r²SCAN+U finite-difference Γ-point phonons with their ground state, 3 runs (6 atoms, 350 k-points, spin-polarised): 39 to 62 s each on 16 vCPUs, summing to 2.4 min.", "Together these used 55 vCPU-minutes."]}}